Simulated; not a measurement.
{"formula": "YNiAl5", "space_group": "P4/mmm", "property": "orbital make-up of the electronic states", "method": {"name": "r²SCAN, with Löwdin's projections of the states", "program": "our DFT code", "known_error": "In our tests on 61 crystals, our DFT code and VASP agreed within 0.05 eV on a centre and 1 point on a share nine times in ten, but another choice of orbitals often changes a share by 10 to 60% of itself, and typically moves a centre by 0.1 eV, or by 0.3 for an early metal's d and 0.7 for a metal's p."}, "notes": ["Our DFT code projects the states on free atoms' orbitals, made orthogonal by Löwdin's method, and our own script averages over energy, so counts and shares are approximate.", "A shell's centre is the mean energy of the middle 80% of its filled states, over all its element's atoms, and its marks are the means around their 10% and 90% points. Its count includes its share of the bonds, so a formally empty shell has one too.", "Energies are from the Fermi level, and states are counted down to −12 eV, or −17 for Y 4d and Al 3p. A shell may have gaps between its marks, so its centre is a mean and needn't be a level. Weight in a distant band can pull a mark far out, and the centre too.", "Densities of states are of both spins, and are converged to about 5%, except beside narrow peaks and in dips. Those at the Fermi level are averaged over about 0.1 eV, so beside a steep edge they take in its tail.", "The rest of the states lies in shells that aren't named, such as most elements' outer s, or in no orbital, as between the atoms. Most metals' empty p shells aren't projected on, so their neighbours' counts and shares take in part of that weight.", "The d shell of Y is wide enough to take in part of the neighbours' states, so its weight in the filled states and at the Fermi level can be too high."], "values": {"filled_shells": {"Y 4d": {"electrons_per_atom": 2.7, "centre_eV": -2.75, "lower_mark_eV": -6.1, "upper_mark_eV": -0.6}, "Ni 3d": {"electrons_per_atom": 8.9, "centre_eV": -2.9, "lower_mark_eV": -4.0, "upper_mark_eV": -1.7}, "Al 3p": {"electrons_per_atom": 2.1, "centre_eV": -3.63, "lower_mark_eV": -7.5, "upper_mark_eV": -1.0}}, "states_at_the_fermi_level_per_eV_per_atom": 0.29, "mean_states_per_eV_per_atom_in_ranges_from_the_fermi_level": {"−1.5 to 0 eV": 0.3, "−0.3 to 0 eV": 0.27, "0 to 0.3 eV": 0.35, "0 to 1.5 eV": 0.37}, "shares_at_the_fermi_level_percent": {"Al 3p": 51, "Y 4d": 21, "Ni 3d": 14, "the rest": 14}, "states_at_the_fermi_level_per_eV_per_atom_of_its_element": {"Y 4d": 0.42, "Ni 3d": 0.28, "Al 3p": 0.21}}, "structure": {"cell": {"a": 4.2, "c": 6.808}, "sites": [["Y", "1a", 0, 0, 0], ["Ni", "1b", 0, 0, 0.5], ["Al", "1c", 0.5, 0.5, 0], ["Al", "4i", 0, 0.5, 0.3083]], "relaxed_in": "r²SCAN", "starting_structure": "a calculated one from the Open Quantum Materials Database"}, "ground_state": {"method": "r²SCAN", "program": "our DFT code", "energy_above_hull_meV_per_atom": 42, "magnetic_order": "none"}, "notes_on_the_results": {"notes": ["Within 1.5 eV of the Fermi level the density of states, per eV and atom and averaged over about 0.1 eV, is highest (0.53) at +0.90 eV. Within 1.5 eV of the Fermi level it is lowest (0.23) at +0.40 eV."]}, "run_times": {"this_property": ["Our DFT code, r²SCAN single point with density of states (7 atoms, 405 k-points, 2,560-point k-mesh for the density of states): 24 s on 4 vCPUs (AMD EPYC)."]}}